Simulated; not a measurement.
{"formula": "La3Mg2TaO9", "space_group": "P2_1/c", "property": "Bader charges", "method": {"name": "r²SCAN, with Bader's analysis of the density", "program": "our DFT code", "known_error": "In our tests on over 100 crystals, our DFT code's and VASP's mean charges of an element differed by 0.01 e in the median, and by about 0.3 e at most, in perchlorates, where our DFT code's match a calculation with all the electrons."}, "notes": ["Sites are numbered by element in the order of the structure's list, and are given only where an element's atoms differ by 0.05 e or more.", "A Bader charge is not an oxidation state: in a salt it's usually smaller, and in an alloy it also counts how the atoms share the space.", "Our own script averages the atoms' charges, and gives any maximum of the density on a bond between two like atoms of a non-metal or metalloid to those atoms.", "The values leave out spin–orbit coupling.", "The remaining notes are on the crystal's structure and ground state.", "In a wide-gap oxide of Ti, V, Nb, Ta, Mo or W, the gap in r²SCAN is typically 0 to 15% below the measured edge of absorption, by our tests."], "structure": {"cell": {"a": 7.974, "b": 5.685, "c": 18.591, "beta": 115.35}, "sites": [["La", "4e", 0.0808, 0.0324, 0.8404], ["La", "4e", 0.2338, 0.5467, 0.0034], ["La", "4e", 0.3909, 0.0415, 0.1551], ["Mg", "2a", 0, 0, 0], ["Mg", "2b", 0.5, 0, 0], ["Mg", "4e", 0.1692, 0.5048, 0.1698], ["Ta", "4e", 0.334, 0.5, 0.8325], ["O", "4e", 0.1139, 0.2031, 0.5717], ["O", "4e", 0.1194, 0.0216, 0.3606], ["O", "4e", 0.1359, 0.7048, 0.6002], ["O", "4e", 0.1957, 0.2034, 0.2384], ["O", "4e", 0.2178, 0.7175, 0.2677], ["O", "4e", 0.2288, 0.5309, 0.4757], ["O", "4e", 0.4416, 0.2155, 0.8993], ["O", "4e", 0.4567, 0.0177, 0.6982], ["O", "4e", 0.4763, 0.7008, 0.9261]], "relaxed_in": "r²SCAN", "starting_structure": "a calculated one from the Materials Project"}, "values": {"mean_charges_e": {"La": 2.14, "Mg": 1.75, "Ta": 2.97, "O": -1.43}, "charges_of_unlike_sites_e": {"O1": -1.49, "O2": -1.4, "O3": -1.49, "O4": -1.4, "O5": -1.41, "O6": -1.49, "O7": -1.41, "O8": -1.4, "O9": -1.4}, "mean_basin_volumes_Å3": {"La": 17.8, "Mg": 4.5, "Ta": 8.8, "O": 13.3}}, "ground_state": {"method": "r²SCAN", "program": "our DFT code", "energy_above_hull_meV_per_atom": 0, "magnetic_order": "none"}, "run_times": {"this_property": ["Our DFT code, r²SCAN single point with Bader charges (60 atoms, 60 k-points): 63 s on 16 vCPUs (Intel Xeon)."]}}